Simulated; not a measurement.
{"formula": "Sr7NbSi2N9", "space_group": "P2_1/m", "property": "refractive index and optical absorption", "method": {"name": "r²SCAN by independent particles, moved to HSE06's gap, without excitons, local fields, phonons or spin–orbit coupling", "program": "dft", "known_error": "In our tests on 54 crystals with direct gaps over 1.2 eV, it missed the refractive index measured below the gap by 3% on average, while Abbe numbers were about a quarter too high, and absorption near the edge was often only half the measured."}, "notes": ["The onsets share the error of HSE06's gap. In our tests on 150 semiconductors to which it gave 1 to 4 eV, HSE06 missed the measured gap by 0.3 eV on average, and was up to about 1 eV too narrow in ionic ones.", "The remaining notes are on the crystal's structure and ground state.", "The gap in r²SCAN is typically 20 to 30% too narrow, by our tests."], "values": {"refractive_index_at_long_wavelengths": 2.26, "electronic_permittivity": 5.12, "refractive_index_at_589_nm": 2.39, "refractive_index_at_589_nm_by_polarisation": {"at 28° from c": 2.32, "at 28° from a": 2.4, "along b": 2.45}, "birefringence_at_long_wavelengths": 0.074, "birefringence_at_589_nm": 0.129, "abbe_number": null, "onset_of_direct_absorption_at_1_per_μm_eV": 2.73, "onset_above_band_gap_eV": 0.03, "onset_of_direct_absorption_at_10_per_μm_eV": 3.54, "direct_absorption_at_589_nm_per_μm": 0, "efficiency_of_an_ideal_solar_cell_0.5_μm_thick_by_direct_absorption_percent": 7.9}, "structure": {"cell": {"a": 6.382, "b": 10.314, "c": 9.473, "beta": 90.46}, "sites": [["Sr", "2e", 0.1007, 0.25, 0.205], ["Sr", "4f", 0.0721, 0.5824, 0.1676], ["Sr", "4f", 0.2486, 0.0796, 0.5068], ["Sr", "4f", 0.431, 0.5521, 0.8312], ["Nb", "2e", 0.7163, 0.25, 0.438], ["Si", "2e", 0.3265, 0.25, 0.9334], ["Si", "2e", 0.5402, 0.25, 0.7193], ["N", "2e", 0.2608, 0.25, 0.7461], ["N", "2e", 0.4577, 0.25, 0.3376], ["N", "2e", 0.6067, 0.25, 0.9045], ["N", "4f", 0.1257, 0.605, 0.6521], ["N", "4f", 0.2357, 0.1066, 0.0127], ["N", "4f", 0.3682, 0.616, 0.3709]], "relaxed_in": "r²SCAN", "starting_structure": "a guess, made by putting other elements into another crystal's structure, and relaxing or resizing it with learned potentials"}, "ground_state": {"method": "r²SCAN", "program": "dft", "energy_above_hull_meV_per_atom": 0, "magnetic_order": "none"}, "notes_on_the_results": {"notes": ["Every transition is moved up by 0.68 eV, which makes the least direct gap 2.70 eV, as in HSE06. That is also its band gap.", "The transition across r²SCAN's least direct gap, at Γ, is weak: its Kane energy 2|p|²/m is 0.92 eV, as a mean over polarisations. The first transition at that point whose mean Kane energy is 1 eV or more lies 1.22 eV higher.", "Some polarisation reaches 1 per μm at 2.70 eV, and at 3.38 eV all of them do, a spread of 0.68 eV. The first polarisation lies along b and the last at 5° from a, 90° apart.", "Up to 10 eV, the mean ε₂, smoothed by 0.1 eV, has a peak of 5.1 at 6.0 eV.", "The mean index rises by 0.1249 from 656 to 486 nm, for an Abbe number of 11.1, which doesn't count, since the crystal absorbs at or near those wavelengths.", "Sunlight (AM1.5G) offers 4.0 mA/cm² above the band gap of 2.70 eV, of which a film 500 nm thick on a mirror, with no reflection at its front, absorbs 3.6. With only the radiative loss of a perfect absorber with that gap, a film's efficiency would be 7.9%."]}, "run_times": {"this_property": ["HSE06 single point with band energies (38 atoms, 16 k-points, bands at 5 k-points): 30 s on 32 vCPUs (AMD EPYC).", "r²SCAN single point with independent-particle optics (38 atoms, 36 k-points, 343 bands, k·p interpolation between the k-points): 89 s on 16 vCPUs (AMD EPYC).", "r²SCAN single point with independent-particle optics (38 atoms, 36 k-points, 1 k-point for the optics, 137 empty bands): 32 s on 16 vCPUs (AMD EPYC).", "Together these used 48 vCPU-minutes."]}}